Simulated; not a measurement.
{"formula": "Fe5Ni", "space_group": "P4/mmm", "property": "orbital make-up of the electronic states", "method": {"name": "r²SCAN, with Löwdin's projections of the states", "program": "our DFT code", "known_error": "In our tests on 61 crystals, our DFT code and VASP agreed within 0.05 eV on a centre and 1 point on a share nine times in ten, but another choice of orbitals often changes a share by 10 to 60% of itself, and typically moves a centre by 0.1 eV, or by 0.3 for an early metal's d and 0.7 for a metal's p."}, "notes": ["Our DFT code projects the states on free atoms' orbitals, made orthogonal by Löwdin's method, and our own script averages over energy, so counts and shares are approximate.", "A shell's centre is the mean energy of the middle 80% of its filled states, over all its element's atoms, and its marks are the means around their 10% and 90% points. Its count includes its share of the bonds, so a formally empty shell has one too.", "Energies are from the Fermi level, and states are counted down to −12 eV. A shell may have gaps between its marks, so its centre is a mean and needn't be a level. Weight in a distant band can pull a mark far out, and the centre too.", "Densities of states are of both spins, and are converged to about 5%, except beside narrow peaks and in dips. Those at the Fermi level are averaged over about 0.1 eV, so beside a steep edge they take in its tail.", "The rest of the states lies in shells that aren't named, such as most elements' outer s, or in no orbital, as between the atoms. Most metals' empty p shells aren't projected on, so their neighbours' counts and shares take in part of that weight.", "The remaining notes are on the crystal's structure and ground state.", "r²SCAN puts the magnetic metals Cr, Fe and Co too low in energy beside many of their compounds, so one that has been made can seem unstable, most of all where that element is among its competing phases.", "r²SCAN can give a metal moments that are too large, or that the real one lacks, and can choose the wrong order."], "caution": "The crystal's structure or ground state is in some doubt; see the notes after the results.", "structure": {"cell": {"a": 2.475, "c": 11.51}, "sites": [["Fe", "1a", 0, 0, 0], ["Fe", "2g", 0, 0, 0.345], ["Fe", "2h", 0.5, 0.5, 0.1733], ["Ni", "1d", 0.5, 0.5, 0.5]], "relaxed_in": "r²SCAN", "starting_structure": "a calculated one from the Alexandria database"}, "values": {"filled_shells": {"Fe 3d": {"electrons_per_atom": 6.7, "centre_eV": -2.66, "lower_mark_eV": -4.7, "upper_mark_eV": -0.8}, "Ni 3d": {"electrons_per_atom": 8.8, "centre_eV": -2.36, "lower_mark_eV": -4.3, "upper_mark_eV": -1.0}}, "states_at_the_fermi_level_per_eV_per_atom": 0.66, "mean_states_per_eV_per_atom_in_ranges_from_the_fermi_level": {"−1.5 to 0 eV": 1.27, "−0.3 to 0 eV": 0.79, "0 to 0.3 eV": 0.66, "0 to 1.5 eV": 0.7}, "shares_at_the_fermi_level_percent": {"Fe 3d": 77, "Ni 3d": 7, "the rest": 16}, "states_at_the_fermi_level_per_eV_per_atom_of_its_element": {"Fe 3d": 0.61, "Ni 3d": 0.29}}, "ground_state": {"method": "r²SCAN", "program": "our DFT code", "energy_above_hull_meV_per_atom": 63, "magnetic_order": "ferromagnetic"}, "notes_on_the_results": {"notes": ["Within 1.5 eV of the Fermi level the density of states, per eV and atom and averaged over about 0.1 eV, is highest (2.24) at −1.25 eV. Within 1.5 eV of the Fermi level it is lowest (0.37) at +0.65 eV.", "The remaining notes are on the crystal's structure and ground state.", "Another structure of this formula, one from Alexandria in space group Cmmm, lies 55 meV per atom below the crystal."]}, "run_times": {"this_property": ["Our DFT code, r²SCAN single point with density of states (6 atoms, 588 k-points, 4,056-point k-mesh for the density of states, spin-polarised): 24 s on 16 vCPUs (AMD EPYC)."]}}